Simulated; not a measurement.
{"formula": "MgCd2O3", "space_group": "Cmc2_1", "property": "dielectric response", "method": {"name": "r²SCAN perturbation theory, at 0 K", "program": "dft", "known_error": "In our tests against measurements, in r²SCAN, electronic permittivities of main-group and closed-shell compounds were typically 4% too high (65 crystals), and static ones under 20 were 4% off (85, mostly measured at room temperature)."}, "notes": ["In our tests on crystals that have gaps under 1.5 eV and no Pb or Bi, the electronic permittivity was up to 40% off.", "The indices and the reflectance, at normal incidence, hold well below the gap and above the vibrations, and the polarisability is by Clausius and Mossotti's relation. A single permittivity is a mean over directions, and the single index and the reflectance follow from the mean electronic permittivity. The principal indices are listed lowest first, and the birefringence is their spread.", "Tensors have x along a and y in the plane of a and b, and a Born tensor is that of the atom at its site's listed position, with a row for each direction of the field. An element's sites are numbered in the structure's order.", "The listed frequencies are harmonic, at Γ and transverse, with each degenerate set given once. Stability away from Γ wasn't calculated.", "The static permittivity is for a cell that keeps its shape, so it leaves out any part from a piezoelectric strain.", "The remaining notes are on the crystal's structure and ground state.", "The gap of an oxide of Zn, Cd, In or tetravalent Sn in r²SCAN is often half the real one."], "caution": "Some of these results are doubtful; see the notes after them.", "values": {"static_permittivity": 8.68, "electronic_permittivity": 4.28, "ionic_permittivity": 4.4, "refractive_index": 2.07, "principal_refractive_indices": [2.061, 2.065, 2.08], "birefringence": 0.02, "reflectance_below_the_gap": 0.121, "electronic_polarisability_Å3_per_formula_unit": 10.9, "static_permittivity_tensor": [[8.04, 0, 0], [0, 8.07, 0], [0, 0, 9.92]], "electronic_permittivity_tensor": [[4.25, 0, 0], [0, 4.27, 0], [0, 0, 4.33]], "born_charges_e": [{"site": "Mg", "mean": 1.83, "tensor": [[1.84, 0, 0], [0, 1.85, 0.14], [0, -0.14, 1.81]]}, {"site": "Cd", "mean": 2.23, "tensor": [[2.22, 0.19, 0.11], [-0.17, 2.21, 0.05], [-0.1, -0.07, 2.25]]}, {"site": "O1", "mean": -2.05, "tensor": [[-2.22, 0, 0], [0, -2.04, -0.08], [0, -0.04, -1.91]]}, {"site": "O2", "mean": -2.12, "tensor": [[-2.03, 0.02, -0.04], [0.13, -2.12, -0.03], [-0.05, -0.03, -2.2]]}], "infrared_active_frequencies_cm-1": [75, 97, 108, 132, 134, 142, 195, 241, 258, 298, 334, 335, 358, 394, 416, 422, 423, 450, 464, 492, 519, 528, 531, 543, 549], "permittivity_that_each_adds": [0.01, 0.0, 0.04, 0.0, 0.04, 0.02, 0.5, 0.2, 0.37, 0.04, 0.09, 1.04, 0.1, 0.66, 0.0, 0.03, 0.55, 0.03, 0.1, 0.15, 0.0, 0.2, 0.02, 0.12, 0.08], "other_optical_frequencies_cm-1": [72, 98, 118, 270, 353, 401, 448, 522], "highest_polar_longitudinal_frequency_cm-1": 601}, "structure": {"cell": {"a": 10.557, "b": 6.084, "c": 5.445}, "sites": [["Mg", "4a", 0, 0.1609, 0], ["Cd", "8b", 0.1628, 0.3277, 0.4904], ["O", "4a", 0, 0.1365, 0.3602], ["O", "8b", 0.1534, 0.3209, 0.9004]], "relaxed_in": "r²SCAN", "starting_structure": "a calculated one from the Alexandria database"}, "ground_state": {"method": "r²SCAN", "program": "dft", "energy_above_hull_meV_per_atom": 85, "magnetic_order": "none"}, "notes_on_the_results": {"notes": ["The least direct gap is only 1.30 eV in r²SCAN, whose gaps are usually too narrow, so the electronic permittivity and the figures that follow from it may be too large. In our tests r²SCAN's ε∞ was 7% above measurement in GaAs, but 29% in Cu₂O, whose band edge has d states.", "Of the 4.40 that the ions add to the mean permittivity, 1.04 comes from the vibration at 335 cm⁻¹ (kinetic energy 84% O and 11% Mg), 0.66 from that at 394 cm⁻¹ (83% O and 10% Mg) and 0.55 from that at 423 cm⁻¹ (82% O and 15% Mg). The lowest vibration that adds 0.1 or more is at 195 cm⁻¹ (44% Mg, 32% O and 25% Cd), and adds 0.50. The polar vibrations' mean frequency, weighted by what each adds and taken over inverse squares, is 310 cm⁻¹. That leaves out those under 142 cm⁻¹, which together add only 0.09.", "The lowest optical vibration's kinetic energy is 88% Cd and 10% O, and the highest one's 70% O and 30% Mg."]}, "run_times": {"this_property": ["r²SCAN DFPT Γ-point phonons, permittivity and Born charges with their ground state (12 atoms, 120 k-points, further k-points of its own for the field's response): 1.7 min on 16 vCPUs (AMD EPYC)."]}}